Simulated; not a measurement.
{"property": "core-level binding energies and their shifts (XPS)", "surface": "bare GaN(10-10)", "species": "RuO4 (ruthenium tetroxide), after a reaction on the surface. It is split into O3Ru (bonded to the surface's Ga and N) and O (bonded to the surface's Ga). Within the adsorbate 1 Ru–O bond opened.", "structure_from": "r²SCAN+rVV10 in our DFT code relaxed it, after a search with a learned potential. That search was for the whole adsorbate and met this product on the way, so other products may lie lower, and the barrier to it wasn't calculated. In that functional it lies at -2.34 eV from the clean slab and the free adsorbate.", "series": ["Core levels of the products of the adsorption of compounds of Ru on bare GaN(10-10), changing the ligands", "Core levels of the products of the adsorption of RuO4 on the bare nonpolar faces of hexagonal semiconductors, changing the compound"], "slab": "The slab was cut from the bulk crystal, with 4 bilayers and a bare, relaxed back. The lowest 2 are held. Here its cell has 48 Ga, 48 N, Ru and 4 O in all, on 0.99 nm², which makes 1.01 of the added species per nm².", "definition": "A binding energy is the energy that takes one electron out of that atom's core shell, with the other electrons relaxed and the nuclei held, as in the main line of an X-ray photoelectron spectrum (XPS). It counts from the clean face's vacuum level, with the substrate's own lines held where they are on the clean face, as spectra are aligned in practice. A measured spectrum counts from the sample's Fermi level, and so lies several eV lower, so it's the distances between the lines here, the substrate's included, that compare with one. A shift is this line less the other, so that a positive one is a higher binding energy. Its initial-state part is the change in the depth of the shell's Kohn–Sham level without a hole, and its final-state part is the rest, which is negative where the hole is better screened. Satellites, multiplets and vibrations are left out.", "method": "Plane-wave PAW DFT in VASP 6.6.1, in r²SCAN, HSE06 and PBEsol, all on that one structure, with a cutoff of 450 eV, real-space projectors, Gaussian smearing of 0.05 eV, the Γ point, and the Coulomb kernel cut off across the vacuum. The PAW files are Ga_d, N_GW, Ru and O. Each energy is the difference of two self-consistent total energies, with and without the hole (ΔSCF). The hole is spherical and has no spin, and the rest of the core is frozen. The runs have no spin. The electron leaves the slab. Our own classical correction turns the thin slab, with a hole in every cell, into a thick solid with one hole. It treats the hole as a charge in a layered dielectric (after Komsa and Pasquarello, Phys. Rev. Lett. 110, 095505, 2013), whose permittivity is the slab's own answer to a field in r²SCAN. With a hole the bands' fillings are held, with few or no empty bands, so VASP's warnings of too few bands and of their order are expected. The energy is minimised until a step gains under 3 meV, or for at most 16 steps (twice, if those still gain over 30), in PBEsol from the ground state's orbitals, and then in each other functional from the last one's. That aims at the state which grows out of the ground state, though where the hole pulls an empty level down, electrons can drift into it. Charges are Bader's, from critic2, and count the hole's own. They're only a rough guide to a shift, since a hole makes its atom's basin swell, and the border between two atoms of one element moves easily. So a species' gain of Bader electrons overstates what the hole draws from the slab, most of all where its atom is bonded to the surface. A bond here is a distance within about 0.4 Å of the sum of two covalent radii.", "scale": "The calculation gives only differences, so each functional is made to match one measured line of each element, which no shift depends on: Ru 3d5/2 at 280 eV from the Fermi level in ruthenium (as given by the X-Ray Data Booklet), with HSE06 made to match r²SCAN on RuCp2 gas instead; O 1s at 539.9 eV in H2O gas (as given by Ozaki et al., 2016); Ga 2p3/2 at 1116.4 eV from the Fermi level in gallium (as given by the X-Ray Data Booklet), with HSE06 made to match r²SCAN on GaMe3 gas instead; N 1s at 405.52 eV in NH3 gas (as given by Jana and Herbert, 2023). ", "known_errors": "Our lab check was on OH, water and small molecules on oxides, half of them on TiO₂. r²SCAN missed 14 measured shifts between two lines of one element in one sample by 0.30 eV on average, or 11% of their mean size (HSE06 by 0.31 eV and PBEsol by 0.29 eV), and by 1.1 at most, and had the right sign in 14 of the 14 of 0.2 eV or more. It missed 4 distances between lines of unlike elements by 0.34 eV on average, or 0.16% (HSE06 by 0.26 eV and PBEsol by 0.53 eV), and by 0.5 at most. That met our own marks. It had no case like this one, with such a species on this sort of substrate, so these values' errors may be larger. A transition metal's own line in a compound is less sure: r²SCAN missed 6 measured shifts of Ti, Cr, Fe and Co between gases by 0.45 eV on average, or 18% (HSE06 by 0.30 eV). The scale of Ru and Ga is set in a metallic crystal, and carries over to other materials less well. On such scales r²SCAN's binding energies of gases were off from measurements by -0.1 to +0.1 eV for Sn, -1.2 to -0.3 eV for Ti, -1.1 to -0.3 eV for Cr, +0.3 to +0.4 eV for Fe and +0.2 to +0.9 eV for Co (at most 0.3%), and no other element was tested. A distance between such a line and another element's has that error too, and shifts between like compounds should be surer. On the molecules by which we chose the PAW files, r²SCAN's shifts differed on average from those of all-electron PySCF, whose whole core relaxes, by 0.34 eV for Ru (5%; 3 molecules; 0.07 eV in the final-state part alone), 0.03 eV for O (2%; 8 molecules; 0.05 eV in the final-state part alone), 0.04 eV for Ga (2%; 4 molecules; 0.29 eV in the final-state part alone) and 0.04 eV for N (1%; 8 molecules; 0.02 eV in the final-state part alone). In tests on a few insulators and semiconductors, a line moved by 0.03 eV on average and 0.16 at most with the holes twice as far apart, at the same coverage (21 holes, in PBEsol); by 0.03 eV on average and 0.10 at most with a thicker slab (9 holes, in PBEsol); by 0.01 eV on average and 0.08 at most with a finer k-mesh (15 holes, in PBEsol); by 0.03 eV on average and 0.13 at most with a cutoff of 600 eV and exact projectors (9 holes, in r²SCAN). Between our thin slabs of one compound, the distance of the substrate's own lines from each other varies by up to about 0.4 eV (0.7 in SrTiO₃). No shift of a surface species from a free molecule was checked against measurements, and such a one also has the error of the face's vacuum level. The lines are for this coverage, and include the field of the species in the other cells. In three PBEsol tests outside metals, a quarter of the coverage moved a line by 0.14 to 0.37 eV, or 14 to 27% of the species' change to the vacuum level. A line also depends on its structure: bonds 0.02 Å shorter moved one molecule's Hf 4f by 0.22 eV.", "substrate": {"about": "Its own lines are of a hole on one atom near the clean slab's middle, which is only 5 Å under its outermost atoms, moved by their initial-state shifts to the mean of that element's atoms there.", "binding_energy_eV": {"Ga 2p3/2": {"r²SCAN": 1121.56, "HSE06": 1121.52, "PBEsol": 1121.49}, "N 1s": {"r²SCAN": 401.79, "HSE06": 401.79, "PBEsol": 402.08}}, "electronic_permittivity_in_the_slab's_middle_in_r²SCAN": 6.1, "change_of_the_vacuum_level_from_the_clean_face's_in_r²SCAN_eV": 0.57}, "lines": [{"line": "Ru 3d5/2", "atom": "Ru1", "which_is": "Ru in O4Ru, bonded to 4 O, and to N of the surface", "atoms_like_it_with_itself": 1, "bond_lengths_ang": {"O": [1.67, 1.8, 1.89, 2.14], "surface N": [2.13]}, "height_over_the_clean_face's_outermost_heavy_atom_ang": 1.8, "rerun": "So r²SCAN and HSE06 were run again from r²SCAN's own ground state, which stops sooner, with less of that transfer, and those are the values here. Where a transfer is real, the first value may be the better one. PBEsol's correction for the images takes the new dipole too. At first r²SCAN gave 288.81 eV.", "doubt": "Its energy was slow to settle, probably as electrons drifted into a level that the hole pulls down. So every functional's value may include some or all of that transfer, and a measured line may be split, or lie higher. The functionals differ by over 1 eV, which is far more than usual.", "binding_energy_eV": {"r²SCAN": 289.09, "HSE06": 289.62, "PBEsol": 288.51}, "shifts": [{"from": "free RuO4's Ru bonded to 4 O", "eV": {"r²SCAN": -6.56, "HSE06": -6.59, "PBEsol": -6.34}, "initial-state_part_in_r²SCAN_eV": -3.12, "final-state_part_in_r²SCAN_eV": -3.44}], "in_r²SCAN": {"bader_charge_without_and_with_the_hole_e": [1.83, 1.38], "species'_gain_of_bader_electrons_with_the_hole": 0.86, "correction_for_the_hole's_images_already_included_eV": 3.01}}, {"line": "O 1s", "atom": "O2", "which_is": "O in O4Ru, bonded to Ru, and to N of the surface", "atoms_like_it_with_itself": 1, "bond_lengths_ang": {"Ru": [1.89], "surface N": [1.45]}, "height_over_the_clean_face's_outermost_heavy_atom_ang": 1.1, "rerun": "So r²SCAN and HSE06 were run again from r²SCAN's own ground state, which stops sooner, with less of that transfer, and those are the values here. Where a transfer is real, the first value may be the better one. PBEsol's correction for the images takes the new dipole too. At first r²SCAN gave 537.13 eV.", "doubt": "Its energy was slow to settle, probably as electrons drifted into a level that the hole pulls down. So every functional's value may include some or all of that transfer, and a measured line may be split, or lie higher. ", "binding_energy_eV": {"r²SCAN": 537.41, "HSE06": 537.45, "PBEsol": 537.53}, "shifts": [{"from": "free RuO4's O bonded to Ru", "eV": {"r²SCAN": -1.91, "HSE06": -1.93, "PBEsol": -1.89}, "initial-state_part_in_r²SCAN_eV": 0.2, "final-state_part_in_r²SCAN_eV": -2.11}], "in_r²SCAN": {"bader_charge_without_and_with_the_hole_e": [-0.58, -0.41], "species'_gain_of_bader_electrons_with_the_hole": 0.63, "correction_for_the_hole's_images_already_included_eV": 3.14}}, {"line": "O 1s", "atom": "O3", "which_is": "O in O4Ru, bonded to Ru, and to 2 Ga of the surface", "atoms_like_it_with_itself": 1, "bond_lengths_ang": {"Ru": [2.14], "surface Ga": [1.94, 2.02]}, "height_over_the_clean_face's_outermost_heavy_atom_ang": 1.4, "rerun": "So r²SCAN and HSE06 were run again from r²SCAN's own ground state, which stops sooner, with less of that transfer, and those are the values here. Where a transfer is real, the first value may be the better one. PBEsol's correction for the images takes the new dipole too. At first r²SCAN gave 534.38 eV.", "doubt": "Its energy was slow to settle, probably as electrons drifted into a level that the hole pulls down. So every functional's value may include some or all of that transfer, and a measured line may be split, or lie higher. ", "binding_energy_eV": {"r²SCAN": 534.56, "HSE06": 534.58, "PBEsol": 534.79}, "shifts": [{"from": "free RuO4's O bonded to Ru", "eV": {"r²SCAN": -4.76, "HSE06": -4.8, "PBEsol": -4.63}, "initial-state_part_in_r²SCAN_eV": -2.74, "final-state_part_in_r²SCAN_eV": -2.02}], "in_r²SCAN": {"bader_charge_without_and_with_the_hole_e": [-1.09, -0.74], "species'_gain_of_bader_electrons_with_the_hole": 0.49, "correction_for_the_hole's_images_already_included_eV": 3.18}}, {"line": "O 1s", "atom": "O4", "which_is": "O in O4Ru, bonded to Ru, and to Ga of the surface", "atoms_like_it_with_itself": 1, "bond_lengths_ang": {"Ru": [1.8], "surface Ga": [1.98]}, "height_over_the_clean_face's_outermost_heavy_atom_ang": 1.6, "rerun": "So r²SCAN and HSE06 were run again from r²SCAN's own ground state, which stops sooner, with less of that transfer, and those are the values here. Where a transfer is real, the first value may be the better one. PBEsol's correction for the images takes the new dipole too. At first r²SCAN gave 535.00 eV.", "doubt": "Its energy was slow to settle, probably as electrons drifted into a level that the hole pulls down. So every functional's value may include some or all of that transfer, and a measured line may be split, or lie higher. ", "binding_energy_eV": {"r²SCAN": 535.26, "HSE06": 535.26, "PBEsol": 535.45}, "shifts": [{"from": "free RuO4's O bonded to Ru", "eV": {"r²SCAN": -4.06, "HSE06": -4.12, "PBEsol": -3.96}, "initial-state_part_in_r²SCAN_eV": -1.47, "final-state_part_in_r²SCAN_eV": -2.59}], "in_r²SCAN": {"bader_charge_without_and_with_the_hole_e": [-0.89, -0.64], "species'_gain_of_bader_electrons_with_the_hole": 0.56, "correction_for_the_hole's_images_already_included_eV": 3.17}}, {"line": "O 1s", "atom": "O5", "which_is": "O in O4Ru, bonded to Ru", "atoms_like_it_with_itself": 1, "bond_lengths_ang": {"Ru": [1.67]}, "height_over_the_clean_face's_outermost_heavy_atom_ang": 3.4, "rerun": "So r²SCAN and HSE06 were run again from r²SCAN's own ground state, which stops sooner, with less of that transfer, and those are the values here. Where a transfer is real, the first value may be the better one. PBEsol's correction for the images takes the new dipole too. At first r²SCAN gave 535.10 eV.", "doubt": "Its energy was slow to settle, probably as electrons drifted into a level that the hole pulls down. So every functional's value may include some or all of that transfer, and a measured line may be split, or lie higher. ", "binding_energy_eV": {"r²SCAN": 535.35, "HSE06": 535.51, "PBEsol": 535.46}, "shifts": [{"from": "free RuO4's O bonded to Ru", "eV": {"r²SCAN": -3.97, "HSE06": -3.87, "PBEsol": -3.96}, "initial-state_part_in_r²SCAN_eV": -1.02, "final-state_part_in_r²SCAN_eV": -2.95}], "in_r²SCAN": {"bader_charge_without_and_with_the_hole_e": [-0.54, -0.39], "species'_gain_of_bader_electrons_with_the_hole": 0.68, "correction_for_the_hole's_images_already_included_eV": 3.14}}, {"line": "Ga 2p3/2", "atom": "Ga6", "which_is": "surface Ga bonded to 3 N, and to O of the species", "atoms_like_it_with_itself": 2, "bond_lengths_ang": {"N": [1.85, 1.96, 1.98], "species O": [1.98]}, "height_over_the_clean_face's_outermost_heavy_atom_ang": 0.0, "binding_energy_eV": {"r²SCAN": 1121.77, "HSE06": 1121.8, "PBEsol": 1121.69}, "shifts": [{"from": "the substrate's own line", "eV": {"r²SCAN": 0.21, "HSE06": 0.29, "PBEsol": 0.2}, "initial-state_part_in_r²SCAN_eV": 0.04, "final-state_part_in_r²SCAN_eV": 0.17}], "in_r²SCAN": {"bader_charge_without_and_with_the_hole_e": [1.66, 1.98], "range_of_the_like_atoms'_initial-state_shifts_from_this_one_eV": [0.0, 0.19], "correction_for_the_hole's_images_already_included_eV": 3.1}}, {"line": "Ga 2p3/2", "atom": "Ga7", "which_is": "surface Ga bonded to 3 N, and to O of the species", "atoms_like_it_with_itself": 1, "bond_lengths_ang": {"N": [1.9, 1.96, 2.0], "species O": [2.02]}, "height_over_the_clean_face's_outermost_heavy_atom_ang": 0.1, "doubt": "Its energy was slow to settle, probably as electrons drifted into a level that the hole pulls down. So every functional's value may include some or all of that transfer, and a measured line may be split, or lie higher. ", "binding_energy_eV": {"r²SCAN": 1122.36, "HSE06": 1122.48, "PBEsol": 1122.22}, "shifts": [{"from": "the substrate's own line", "eV": {"r²SCAN": 0.8, "HSE06": 0.97, "PBEsol": 0.72}, "initial-state_part_in_r²SCAN_eV": 0.76, "final-state_part_in_r²SCAN_eV": 0.04}], "in_r²SCAN": {"bader_charge_without_and_with_the_hole_e": [1.66, 1.91], "correction_for_the_hole's_images_already_included_eV": 3.07}}, {"line": "N 1s", "atom": "N8", "which_is": "surface N bonded to 3 Ga, and to O of the species", "atoms_like_it_with_itself": 1, "bond_lengths_ang": {"Ga": [1.96, 1.98, 1.98], "species O": [1.45]}, "height_over_the_clean_face's_outermost_heavy_atom_ang": -0.1, "rerun": "So r²SCAN and HSE06 were run again from r²SCAN's own ground state, which stops sooner, with less of that transfer, and those are the values here. Where a transfer is real, the first value may be the better one. PBEsol's correction for the images takes the new dipole too. At first r²SCAN gave 403.46 eV.", "doubt": "Its energy was slow to settle, probably as electrons drifted into a level that the hole pulls down. So every functional's value may include some or all of that transfer, and a measured line may be split, or lie higher. ", "binding_energy_eV": {"r²SCAN": 403.58, "HSE06": 403.73, "PBEsol": 403.75}, "shifts": [{"from": "the substrate's own line", "eV": {"r²SCAN": 1.8, "HSE06": 1.94, "PBEsol": 1.67}, "initial-state_part_in_r²SCAN_eV": 1.74, "final-state_part_in_r²SCAN_eV": 0.06}], "in_r²SCAN": {"bader_charge_without_and_with_the_hole_e": [-0.86, -0.82], "correction_for_the_hole's_images_already_included_eV": 3.12}}, {"line": "N 1s", "atom": "N9", "which_is": "surface N bonded to 3 Ga, and to Ru of the species", "atoms_like_it_with_itself": 1, "bond_lengths_ang": {"Ga": [1.91, 1.93, 1.94], "species Ru": [2.13]}, "height_over_the_clean_face's_outermost_heavy_atom_ang": -0.1, "binding_energy_eV": {"r²SCAN": 401.61, "HSE06": 401.76, "PBEsol": 401.9}, "shifts": [{"from": "the substrate's own line", "eV": {"r²SCAN": -0.18, "HSE06": -0.03, "PBEsol": -0.18}, "initial-state_part_in_r²SCAN_eV": 0.02, "final-state_part_in_r²SCAN_eV": -0.2}], "in_r²SCAN": {"bader_charge_without_and_with_the_hole_e": [-1.44, -1.28], "correction_for_the_hole's_images_already_included_eV": 3.12}}], "agreement_of_the_functionals": {"shifts_whose_sign_they_agree_on": 8, "shifts_whose_sign_they_disagree_on": 0, "other_shifts_within_0.1_eV_of_zero_in_one_or_more": 1, "their_mean_span": "0.16 eV, or 6% of the shifts' mean size"}, "clean_face's_top_atoms'_binding_energies_in_r²SCAN_eV": ["N bonded to 3 Ga, 0.0 Å deep: 400.98", "Ga bonded to 3 N, 0.3 Å deep: 1122.21", "Ga bonded to 4 N, 0.8 Å deep: 1121.22", "N bonded to 4 Ga, 0.9 Å deep: 402.21"], "structure": {"about": "In Å, with z along the outward normal. The atoms with lines are numbered, and the rest of the species and the slab's nearest atoms follow.", "cell_ang": [[10.845, 0.0, 0.0], [-4.937, 9.095, 0.0], [0.0, 0.0, 23.0]], "atoms": ["Ru1 0.00 0.00 0.00", "O2 -1.67 -0.52 -0.71", "O3 0.59 -2.01 -0.42", "O4 -0.03 1.78 -0.22", "O5 0.06 -0.55 1.57", "Ga6 -0.47 2.92 -1.78", "Ga7 -0.58 -2.99 -1.74", "N8 -1.67 -1.36 -1.89", "N9 1.00 0.05 -1.88", "N -1.36 4.54 -1.78", "N 0.97 -3.03 -2.84", "Ga -0.60 -0.07 -2.93", "Ga 1.87 -1.67 -1.84", "Ga 2.19 1.42 -2.59", "N 1.28 3.11 -2.64", "Ga -3.48 -1.66 -2.63", "N -1.53 1.58 -2.76", "N -1.77 -4.38 -2.53", "Ga -3.29 1.51 -2.05", "Ga -3.02 4.38 -2.62", "Ga -0.30 5.89 -2.53", "N -3.07 -2.19 -4.49", "N 2.48 0.82 -4.49", "N -4.35 0.05 -2.66", "N 3.67 -1.48 -2.57", "N -0.28 -0.71 -4.66", "Ga 0.65 -2.43 -4.62", "Ga 0.94 3.69 -4.51", "Ga -1.84 2.20 -4.59", "Ga -3.60 -4.52 -1.99", "N -4.49 -2.96 -1.76", "N 3.87 1.60 -1.77", "Ga -2.13 -3.89 -4.49"]}, "run_times": ["the ground state of a slab in VASP, in PBEsol and then r²SCAN and then HSE06, with its answer to a field (101 atoms): 1,947 s on 16 vCPUs (AMD EPYC).", "a core hole of a slab in VASP, in PBEsol and then r²SCAN and then HSE06, 9 runs (101 atoms): 1,010 to 1,835 s each on 16 vCPUs (AMD EPYC, Intel Xeon).", "a core hole of a slab in VASP, in r²SCAN and then HSE06, 6 runs (101 atoms): 1,236 to 2,020 s each on 16 vCPUs (AMD EPYC, Intel Xeon)."]}